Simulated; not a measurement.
{"formula": "GeNbSe4", "space_group": "P2_1", "property": "magnetic ground state among collinear orders", "method": {"name": "r²SCAN+rVV10", "program": "dft", "known_error": "On insulators without a U in our tests, it told rightly whether a magnet has a net moment or is an antiferromagnet in 124 of 135, missed measured ordered moments by 0.4 μB on average, and gave an order to 9 of 22 that really have none."}, "caution": "Some of these results are doubtful; see the notes after them.", "structure": {"cell": {"a": 7.122, "b": 10.252, "c": 7.868, "beta": 103.15}, "sites": [["Ge", "2a", 0.1286, 0, 0.041], ["Ge", "2a", 0.3553, 0.4917, 0.9517], ["Nb", "2a", 0.0475, 0.1966, 0.8079], ["Nb", "2a", 0.393, 0.6954, 0.187], ["Se", "2a", 0.0505, 0.4627, 0.736], ["Se", "2a", 0.1065, 0.7734, 0.9352], ["Se", "2a", 0.2068, 0.5151, 0.3224], ["Se", "2a", 0.2466, 0.7108, 0.4709], ["Se", "2a", 0.2674, 0.2223, 0.5664], ["Se", "2a", 0.3022, 0.0242, 0.7057], ["Se", "2a", 0.3838, 0.2637, 0.039], ["Se", "2a", 0.4311, 0.9653, 0.2499]], "relaxed_in": "r²SCAN+rVV10", "starting_structure": "a calculated one from the Alexandria database"}, "values": {"magnetic_order": "none", "kind_of_order_is_decided_in_this_method": true, "net_moment_μB_per_formula_unit": 0.0}, "ground_state": {"method": "r²SCAN+rVV10", "program": "dft", "energy_above_hull_meV_per_atom": 54}, "notes_on_the_results": {"notes": ["The crystal's relaxation began in space group Cmc2_1 with 12 atoms in the primitive cell, and didn't keep that symmetry.", "No moments survive from a start with parallel spins.", "At its size, the gap in r²SCAN+rVV10 is typically 20 to 40% too narrow, by our tests, and can be under half the real one."]}}